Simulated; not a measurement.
{"formula": "VOF", "space_group": "P2_1", "property": "band gap", "method": {"name": "HSE06, without phonons or spin–orbit coupling", "program": "dft", "known_error": "In our tests on seven magnetic oxides of Ti or V, HSE06's gap was 0.9 to 2.2 eV wider than the measured one."}, "notes": ["The least direct gap is taken within one spin.", "HSE06's band edges were sought on its k-mesh, at points where the ground state's bands lie at or near their edges, and where its own levels pointed to a narrower gap. So a place that symmetry doesn't fix is usually taken from those bands, and is only rough.", "HSE06 can hold up moments and open a false gap in a compound that is really a metal, as many with one d electron or a mixed valence are.", "Coordinates of k are in the reciprocal axes of the conventional cell.", "The remaining notes are on the crystal's structure and ground state.", "r²SCAN+U can choose the wrong magnetic order, or give one to a crystal that really has none."], "values": {"band_gap_eV": 2.26, "gap_type": "indirect", "valence_top_at": "zone-boundary point k = (0, 0, 0.5)", "conduction_bottom_at": "near k = (0, 0.2, 0)", "least_direct_gap_eV": 2.33, "least_direct_gap_at": "zone-boundary point k = (0, 0, 0.5)", "sizes_of_the_largest_moments_within_atomic_spheres_μB": {"V": 1.52}}, "structure": {"cell": {"a": 4.623, "b": 4.637, "c": 9.231, "beta": 90.21}, "sites": [["V", "2a", 0.211, 0, 0.0835], ["V", "2a", 0.2208, 0.9912, 0.7487], ["V", "2a", 0.2803, 0.0522, 0.4168], ["O", "2a", 0.0555, 0.1975, 0.9158], ["O", "2a", 0.0651, 0.2054, 0.2517], ["O", "2a", 0.435, 0.8427, 0.583], ["F", "2a", 0.0409, 0.2314, 0.5831], ["F", "2a", 0.4417, 0.7894, 0.9167], ["F", "2a", 0.4627, 0.8174, 0.2492]], "relaxed_in": "r²SCAN+U (U = 1 eV on V)", "starting_structure": "a calculated one from the Alexandria database"}, "ground_state": {"method": "r²SCAN+U", "program": "dft", "energy_above_hull_meV_per_atom": 6, "band_gap_eV": 0.78, "magnetic_order": "ferromagnetic"}, "notes_on_the_results": {"notes": ["Both edges belong to the majority spin.", "The remaining notes are on the crystal's structure and ground state.", "The crystal lies 6 meV per atom above another structure of this formula, one from our own calculations in space group Pmn2_1."]}, "run_times": {"this_property": ["HSE06 single point with band energies (18 atoms, 50 k-points, bands at 9 k-points, spin-polarised): 73 s on 16 vCPUs (AMD EPYC)."]}}